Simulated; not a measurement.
{"formula": "TeCl4", "space_group": "C2/c", "property": "relaxed structure and ground state", "method": {"name": "PBEsol", "program": "VASP 6.6.1", "in_general": "The crystal is relaxed with density functional theory in VASP, a plane-wave PAW code, using PBEsol, a GGA functional, with spin. DFT starts from a learned potential's guess (PET-MAD or PET-OMat) where that lies near the starting structure, and from the starting structure too where the guess goes far. A few collinear magnetic orders are tried wherever a moment survives, and the relaxation keeps the starting symmetry unless such an order lowers it. All this is at 0 K, for perfectly ordered crystals, without zero-point energy, spin–orbit coupling, a Hubbard U or long-range dispersion forces. VASP gives the energies, forces and stresses, and our own optimiser moves the atoms and the cell, with the stress corrected for the finite cutoff."}, "values": {"volume_Å3_per_atom": 33.25, "density_g_per_cm3": 2.69, "formation_energy_eV_per_atom": -0.671, "band_gap_eV": 3.06, "least_direct_gap_eV": 3.12, "magnetic_order": "none"}, "structure": {"cell": {"a": 17.595, "b": 10.727, "c": 15.723, "beta": 116.32}, "sites": [["Te", "8f", 0.0011, 0.2359, 0.3868], ["Te", "8f", 0.1357, 0.4808, 0.8159], ["Cl", "8f", 0.0007, 0.4955, 0.8728], ["Cl", "8f", 0.0014, 0.017, 0.3758], ["Cl", "8f", 0.1078, 0.2441, 0.0653], ["Cl", "8f", 0.1119, 0.2452, 0.5415], ["Cl", "8f", 0.1232, 0.2513, 0.3105], ["Cl", "8f", 0.1261, 0.2614, 0.8089], ["Cl", "8f", 0.2352, 0.4927, 0.7542], ["Cl", "8f", 0.237, 0.4865, 0.9761]], "relaxed_in": "PBEsol", "starting_structure": "a measured one from the Crystallography Open Database", "before_relaxation": {"space_group": "C2/c", "cell": {"a": 17.076, "b": 10.404, "c": 15.252, "beta": 116.82}, "sites": [["Te", "8f", 0.0026, 0.233, 0.3911], ["Te", "8f", 0.1421, 0.4726, 0.819], ["Cl", "8f", 0.0004, 0.4872, 0.8784], ["Cl", "8f", 0.0009, 0.0115, 0.3774], ["Cl", "8f", 0.1064, 0.2408, 0.0585], ["Cl", "8f", 0.1166, 0.2384, 0.5472], ["Cl", "8f", 0.1334, 0.2482, 0.3156], ["Cl", "8f", 0.1339, 0.2503, 0.8107], ["Cl", "8f", 0.2426, 0.4855, 0.7566], ["Cl", "8f", 0.2451, 0.4745, 0.9826]]}}, "measured": ["Measured at an unlisted temperature: a = 17.076 Å, b = 10.404 Å, c = 15.252 Å and β = 116.82° (Buss and Krebs, Inorganic Chemistry 10, 2795, 1971; COD 4344202). The relaxed volume is 10.0% larger. In the measured cell, the relaxed fractional coordinates put every atom within 0.18 Å of its measured place."], "notes_on_the_results": {"notes": ["Relaxed TeCl₄: space group C2/c, 40 atoms in the primitive cell, 33.25 Å³ per atom, 2.69 g/cm³", "Neighbours: Te1 and Te2 have 6 Cl (3 at 2.35 to 2.36 and 3 at 2.88 to 2.90 Å) [TeCl₃ trigonal pyramid]. Cl1 and Cl5 have 3 Te at 2.88 to 2.90 Å. Cl2, Cl3, Cl4, Cl6, Cl7 and Cl8 have 1 Te at 2.35 to 2.36 Å.", "The strongest bonds, judged by their lengths, form separate Te₄Cl₁₆ groups, and the shortest contact between those is Cl–Cl at 3.86 Å.", "Formation energy: −0.671 eV per atom, from trigonal Te (space group P3_121) and Cl₂ molecules.", "Magnetism: no moments survive from a start with parallel spins.", "Band gap (PBEsol): 3.06 eV, indirect, from a point near k = (0.68, 0, −0.37) to the zone-boundary point k = (0.5, 0.5, 0). The least direct gap is 3.12 eV, at the zone-boundary point k = (0.5, 0.5, 0). Here k is in the reciprocal axes of the conventional cell."]}, "run_times": {"this_calculation": ["The learned potential PET-MAD, first guess at the structure, which DFT may not use (40 atoms): 17 s on 4 vCPUs (AMD EPYC).", "VASP, PBEsol single point (40 atoms, 9 k-points, spin-polarised, light settings): 3.1 min on 32 vCPUs (AMD EPYC).", "The learned potential PET-OMat, finite-difference Hessian to precondition DFT's relaxation, 2 runs (40 atoms): 15 to 17 s each on 4 vCPUs (AMD EPYC).", "VASP, PBEsol relaxation, 2 runs (40 atoms): 8.4 min (9 k-points, 6 steps) and 9.8 min (18 k-points, 4 steps) on 32 vCPUs (AMD EPYC).", "VASP, PBEsol single point with band energies (40 atoms, 15 k-points, bands at 76 k-points): 11 min on 32 vCPUs (AMD EPYC).", "Together these used 18 vCPU-hours."]}}